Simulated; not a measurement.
{"formula": "TlMn2SbCl8", "space_group": "C2/m", "property": "magnetic ground state among collinear orders", "method": {"name": "r²SCAN+U+rVV10 (U = 1.7 eV on Mn)", "program": "dft", "known_error": "On oxides and halides with a U in our tests, it told rightly whether a magnet has a net moment or is an antiferromagnet in 158 of 184, missed measured ordered moments by 0.3 μB on average, and gave an order to 10 of 11 that really have none. Its competing phases and elements may have used any of our builds. Put on one zero, their energies agreed within 0.13 meV per atom in nine of ten, but about one magnetic run in fifty ended in another state."}, "notes": ["The moments are spins alone, and a site's is that within a sphere whose radius is about 0.4 of its atom's shortest bond.", "A label such as Cl1 counts that element's sites, in the structure's order.", "The values with spin–orbit coupling rest on a further run, with no atom moved and the spins started along c. All the others leave it out.", "In our tests on five chlorides and bromides, the gap in r²SCAN with a U was up to 1.5 eV too narrow.", "With spin–orbit coupling a gap in r²SCAN+U+rVV10 is usually too narrow, so it needn't be nearer the real one than the gap without."], "caution": "Some of these results are doubtful; see the notes after them.", "structure": {"cell": {"a": 13.771, "b": 7.022, "c": 7.235, "beta": 106}, "sites": [["Tl", "2a", 0, 0, 0], ["Mn", "4i", 0.2148, 0, 0.6527], ["Sb", "2d", 0, 0.5, 0.5], ["Cl", "4i", 0.188, 0, 0.3269], ["Cl", "4i", 0.3961, 0, 0.7691], ["Cl", "8j", 0.1121, 0.246, 0.7441]], "relaxed_in": "r²SCAN+U+rVV10 (U = 1.7 eV on Mn)", "starting_structure": "a calculated one from the Alexandria database"}, "values": {"magnetic_order": "antiferromagnetic", "kind_of_order_is_decided_in_this_method": true, "net_moment_μB_per_formula_unit": 0.0, "site_moments_μB": {"Mn": [4.27, -4.27], "Cl1": [0.05, -0.05]}, "with_spin_orbit": {"sizes_of_spin_moments_μB": {"Mn": 4.27}}, "without_it_on_the_same_k_points": {"sizes_of_spin_moments_μB": {"Mn": 4.27}}, "list_of_orders": [{"order": "the ground state's order (spins opposed in half of the Mn–Mn pairs at 4.40 Å, none at 5.72 Å and all at 7.24 Å)", "energy_meV_per_magnetic_atom": -1.9}, {"order": "spins opposed in half of the Mn–Mn pairs at 4.40 Å, none at 5.72 Å and none at 7.24 Å", "energy_meV_per_magnetic_atom": -1.6}, {"order": "spins opposed in all of the Mn–Mn pairs at 4.40 Å, all at 5.72 Å and none at 7.24 Å", "energy_meV_per_magnetic_atom": -1.5}, {"order": "spins opposed in none of the Mn–Mn pairs at 4.40 Å, all at 5.72 Å and none at 7.24 Å", "energy_meV_per_magnetic_atom": -1.5}, {"order": "parallel spins", "energy_meV_per_magnetic_atom": 0}]}, "ground_state": {"method": "r²SCAN+U+rVV10", "program": "dft", "energy_above_hull_meV_per_atom": 136}, "notes_on_the_results": {"notes": ["By their coarse meshes of k-points, the list's energies can be several meV off.", "The crystal's relaxation moved far from the starting structure.", "Spins are opposed in half of the Mn–Mn pairs at 4.40 Å and in none at 5.72 Å. The spins form (111) layers 1.1 to 3.2 Å apart, two up and two down.", "This is the lowest state found from 17 collinear starts. The list's distances and energies, per Mn, are from rougher runs with fewer k-points, on the structure relaxed from parallel spins. With the full k-points, and relaxed only where that promised a gain, this state lies 1.8 meV per Mn below parallel spins. Relaxing this order promised next to no gain, so its structure is the one to which the parallel start relaxed. The list leaves out further states, from −1.3 up."]}}